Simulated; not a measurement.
{"formula": "Rb3Er3PaS8", "space_group": "R-3m", "property": "relaxed structure and formation energy", "method": {"name": "r²SCAN+rVV10", "program": "our DFT code", "known_error": "On compounds of Pa to Cm in our tests, with or without rVV10, it missed over 50 measured formation enthalpies by 0.07 to 0.08 eV per atom and 147 volumes by 2.2% on average. Its competing phases and elements may have used any of our builds. Put on one zero, their energies agreed within 0.13 meV per atom in nine of ten, but about one magnetic run in fifty ended in another state."}, "notes": ["A learned potential took the relaxation's first steps, and DFT finished it. No distortion of lower symmetry was looked for, except any that an order of spins or orbitals brings, so the crystal may be unstable against one.", "The values with spin–orbit coupling rest on a further run, with no atom moved and the spins started along c. All the others leave it out. With Pa to Cm we haven't tested the coupling's effect on the formation energy against measurement, and it can differ much between functionals and between programs.", "The hull is built from a list of measured and predicted phases of these elements, in the same method. Most of those were relaxed by a learned potential and then loosely by DFT, which in a few left the potential's cell as it was.", "A label such as S1 counts that element's sites, in the structure's order.", "Our list of phases has no other structure of this formula, so none was compared.", "Few compounds of Pa have been made, so a missing competing phase is likelier than usual.", "Er is calculated as trivalent, with its 4f electrons held in the core, so their moment and levels are left out. Its PAW file is pslibrary's, regenerated with an added f projector that was set by agreement with VASP.", "Holding 4f in the core leaves false steps in formation energy from one lanthanide to the next. The energy above the hull mostly cancels these steps. A frozen 4f shell overstates the lanthanides' contraction. In our r²SCAN tests against measured cells, insulators' volumes were typically 2% too large with Pr or Nd and 1 to 2% too small with Dy to Tm, against 0.5% too large with Y, La or Lu.", "A partly filled 5f shell has several states in r²SCAN, and a calculation can end in one that is up to 0.1 eV per atom above the lowest, with another gap and another ranking of the magnetic orders.", "The moments on protactinium are the spins alone, without the orbital moment, which opposes the spin and is usually as large or larger. The real moments on protactinium, and their order, may be quite different, or they may vanish.", "Protactinium has no stable isotope, so this crystal is radioactive.", "Its gap is called direct or indirect in the zone of the magnetic cell, which is twice as large as the crystal's primitive cell and folds its bands. r²SCAN puts the filled 5f levels of protactinium too high and the empty ones too low, so the real gap may be much wider than r²SCAN's.", "In our tests on compounds of Th, Pa and U, spin–orbit coupling's change in the formation energy was up to 0.08 eV per atom more positive in VASP than in our DFT code.", "Its values with spin–orbit coupling are our DFT code's without it, plus the changes that VASP finds in r²SCAN, since our DFT code can't add it with our PAW files that hold 4f electrons in the core.", "r²SCAN+rVV10 can choose the wrong magnetic order, or give one to a crystal that really has none."], "caution": "Some of these results are doubtful; see the notes after them.", "structure": {"cell": {"a": 7.981, "c": 23.112}, "sites": [["Rb", "9d", 0.5, 0, 0.5], ["Er", "9e", 0.5, 0, 0], ["Pa", "3a", 0, 0, 0], ["S", "6c", 0, 0, 0.2701], ["S", "18h", 0.1675, 0.8325, 0.0634]], "relaxed_in": "r²SCAN+rVV10", "before_relaxation": {"source": "a calculated one from the Alexandria database", "space_group": "R-3m", "cell": {"a": 8.056, "c": 23.426}, "sites": [["Rb", "9d", 0.5, 0, 0.5], ["Er", "9e", 0.5, 0, 0], ["Pa", "3a", 0, 0, 0], ["S", "6c", 0, 0, 0.2706], ["S", "18h", 0.1664, 0.8336, 0.0622]]}}, "values": {"formation_energy_eV_per_atom": -2.122, "energy_above_hull_meV_per_atom": 11, "band_gap_eV": 0.58, "gap_is_direct": true, "least_direct_gap_eV": 0.58, "density_g_per_cm3": 4.87, "volume_Å3_per_atom": 28.33, "magnetic_order_without_4f_moments": "antiferromagnetic", "kind_of_order_is_decided_in_this_method": false, "net_moment_without_4f_moments_μB_per_formula_unit": 0.0, "formation_energy_with_spin_orbit_eV_per_atom": -2.11, "band_gap_with_spin_orbit_eV": 0.49, "dimensions_of_bonding": 3, "is_polar": false, "nearest_neighbours_Å": {"Er–S": 2.72, "Pa–S": 2.74, "Rb–S": 3.32}, "neighbours": {"Rb": "6 S at 3.32 Å", "Er": "6 S (4 at 2.72 and 2 at 2.73 Å) [ErS₆ octahedron, angles 86 to 94°]", "Pa": "6 S at 2.74 Å [PaS₆ octahedron, angles 86 to 94°]", "S1": "3 Er at 2.73 Å and 3 Rb at 3.32 Å", "S2": "2 Er at 2.72 Å, 1 Pa at 2.74 Å and 2 Rb at 3.32 Å"}, "shortest_distances_of_other_pairs_Å": {"Rb–Rb": 3.99, "Er–Er": 3.99, "Er–Pa": 3.99}, "lowest_mixture_of_other_formulas": [{"formula": "RbErS2", "space_group": "R-3m", "share_of_atoms": 0.8, "formation_energy_eV_per_atom": -2.182, "structure_is_from": "the Materials Project"}, {"formula": "PaS2", "space_group": "P-62m", "share_of_atoms": 0.2, "formation_energy_eV_per_atom": -1.935, "structure_is_by_analogy": true}], "energy_above_that_mixture_meV_per_atom": 11}, "notes_on_the_results": {"notes": ["Through its 6 S, Er shares edges with 4 Er and 2 Pa. Through its 6 S, Pa shares edges with 6 Er. That count leaves out Rb.", "The formation energy is relative to bcc Rb, hcp Er (taken without spin, though weak 5d moments would lower that metal by about 20 meV per atom in r²SCAN with 4f frozen), tetragonal Pa and orthorhombic S₈.", "The magnetic order is undecided, since the lowest states are too close to rank with confidence. The spins lie 8.0 Å or more apart and hardly couple, so they would be paramagnetic at all but the lowest temperatures.", "The gap depends on the order: in r²SCAN+rVV10 and on the same k-points, another state, with a net moment of 1.0 μB per formula unit, has a gap that is 0.06 eV narrower.", "In VASP's r²SCAN, the gap with spin–orbit coupling is 0.58 eV, against 0.67 eV without it. Spin–orbit coupling changes the gap by at most a third, and on average narrows the direct gaps by under a third of the least one, so the bands are taken not to be inverted by it. Its band edges weren't searched for again with spin–orbit coupling, so its gap with that may be too wide."]}, "run_times": {"relaxation_and_ground_state": ["The learned potential PET-OMat, first guess at the structure, which DFT may not use (15 atoms): 7 s on 4 vCPUs (AMD EPYC).", "Our DFT code, r²SCAN+rVV10 single point, 3 runs (15 atoms): from 15 s (32 k-points, light settings) to 28 s (25 k-points, spin-polarised) on 4 vCPUs (Intel Xeon), summing to 69 s.", "Our DFT code, r²SCAN+rVV10 single point, 6 runs (spin-polarised): from 7 s (15 atoms, 128 k-points) to 32 s (30 atoms, 64 k-points) on 16 vCPUs, summing to 2.0 min.", "Our DFT code, r²SCAN+rVV10 relaxation (15 atoms, 4×4×4 k-mesh, spin-polarised, 4 steps): 9 s on 16 vCPUs (AMD EPYC).", "Our DFT code, r²SCAN+rVV10 single point with band energies, 2 runs (30 atoms, 64 k-points, spin-polarised): 31 s (bands at 5 k-points) and 58 s (bands at 64 k-points) on 16 vCPUs (AMD EPYC)."]}}